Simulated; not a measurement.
{"formula": "PdPtBi6", "space_group": "R-3", "property": "electric field gradients and quadrupole couplings", "method": {"name": "r²SCAN+rVV10", "program": "our DFT code", "known_error": "These runs use's own PAW data, which differ from the ground state's."}, "notes": ["Spin–orbit coupling is left out, which can move the gradients at and beside Pt and Bi. In our tests it moved some heavy elements' by next to nothing, and Bi's in Bi₂Se₃ by over half.", "We haven't compared a gradient at Pt with measurement, so the known error doesn't cover it."], "caution": "Some of these results are doubtful; see the notes after them.", "values": {"sites": {"Pd": {"Vzz_1e21_V_per_m2": 2.31, "asymmetry": 0.0, "isotope": "105Pd", "quadrupole_coupling_size_MHz": 36.9, "highest_NQR_line_MHz": 11.1}, "Pt": {"Vzz_1e21_V_per_m2": -0.54, "asymmetry": 0.0}, "Bi": {"Vzz_1e21_V_per_m2": -21.1, "asymmetry": 0.49, "Vzz_axis": "at 39° to its shortest bond (to Pt)", "isotope": "209Bi", "quadrupole_coupling_size_MHz": 216, "highest_NQR_line_MHz": 35.2}}}, "structure": {"cell": {"a": 6.831, "c": 16.29}, "sites": [["Pd", "3a", 0, 0, 0], ["Pt", "3b", 0, 0, 0.5], ["Bi", "18f", 0.0126, 0.2991, 0.2553]], "relaxed_in": "r²SCAN+rVV10", "starting_structure": "a calculated one from the Alexandria database"}, "ground_state": {"method": "r²SCAN+rVV10", "program": "our DFT code", "energy_above_hull_meV_per_atom": 82, "magnetic_order": "none"}, "notes_on_the_results": {"notes": ["The gradients are for atoms at rest. Vzz is the tensor's principal value of largest size. A coupling is the size of eQVzz/h, for the isotope's tabulated quadrupole moment Q (Stone, IAEA, INDC(NDS)-0833, 2021, and for Bi arXiv:2503.19488).", "By Löwdin's projections in our DFT code, Bi's p orbital along the axis of Vzz holds 1.09 electrons, and the two across it 1.00 each on average. These counts move charge from anions to cations, so they compare only between sites with like neighbours, and to about 0.03 electron. In our tests an imbalance of under 0.2 electron followed the gradient poorly.", "The gradient at Pd and Pt is what is left of large parts that cancel. In our repeats of gradients over 0.3 × 10²¹ V/m² that passed our other checks, our DFT code's and VASP's sizes differed by over a quarter at 3 of 36 sites of Pd.", "At Pd and Pt, a coarser mesh of k-points may change the gradient by up to a quarter, or by 0.04 × 10²¹ V/m² where it is small."]}, "run_times": {"this_property": ["Our DFT code, r²SCAN+rVV10 single point with electric field gradients (8 atoms, 12×12×12 k-mesh): 2.4 min on 4 vCPUs (Intel Xeon).", "Our DFT code, r²SCAN+rVV10 single point with electric field gradients on a coarser k-mesh as a check (8 atoms, 10×10×10 k-mesh): 98 s on 4 vCPUs (Intel Xeon).", "Our DFT code, r²SCAN+rVV10 single point (8 atoms, 432 k-points): 28 s on 16 vCPUs (Intel Xeon).", "Together these used 24 vCPU-minutes."]}}